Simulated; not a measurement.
{"formula": "RbLaW2O8", "space_group": "C2/m", "property": "phonon spectrum", "method": {"name": "harmonic phonons by finite displacements in r²SCAN", "program": "The DFT code for the forces and phonopy 4.13 for the interpolation, with our own scripts for the force constants and sums", "known_error": "In our tests of r²SCAN on insulators without moments, the highest optical frequency at Γ, without any longitudinal shift, was typically 1.3% from the measured one (91 crystals) and the entropy at 298 K 1.2% (62), with nine in ten within about 6 and 4%, but one soft polar mode was 30% too low."}, "notes": ["The force constants are from frozen waves at 6 distinct wavevectors, on a superlattice that is at least 15 Å across.", "The LO–TO splitting is from Born charges and ε∞ found by perturbation theory with r²SCAN.", "The optical frequencies at Γ are without the shift of the longitudinal modes.", "The sums over the modes are given whether or not the crystal survives to each temperature, and leave out anharmonicity and thermal expansion.", "An instability between the calculated wavevectors could be missed, as could a weak one to a uniform strain.", "The Debye temperature is that of a Debye spectrum with the same mean frequency, and can lie far from the usual one, which rests on the sound waves.", "The dispersion's lines are in the reciprocal axes of the conventional cell, and run from Γ up to the wave that doubles the primitive cell. A point with * is interpolated, which is least sure for the lowest branches, and can make a real mode imaginary. At ζ = 0 the longitudinal modes have their shift for that direction.", "Wavevectors q are in the reciprocal axes of the conventional cell. After ≡ comes the shortest equivalent one.", "The values leave out spin–orbit coupling.", "The remaining notes are on the crystal's structure and ground state.", "In a wide-gap oxide of Ti, V, Nb, Ta, Mo or W, the gap in r²SCAN is typically 0 to 15% below the measured edge of absorption, by our tests."], "structure": {"cell": {"a": 10.39, "b": 10.941, "c": 7.682, "beta": 126.03}, "sites": [["Rb", "4i", 0.1853, 0, 0.5322], ["La", "4g", 0, 0.1973, 0], ["W", "4h", 0, 0.3369, 0.5], ["W", "4i", 0.3024, 0, 0.0672], ["O", "4i", 0.0836, 0, 0.9084], ["O", "4i", 0.4859, 0, 0.6547], ["O", "8j", 0.0438, 0.2389, 0.3571], ["O", "8j", 0.1667, 0.3745, 0.0519], ["O", "8j", 0.2154, 0.3743, 0.7307]], "relaxed_in": "r²SCAN", "starting_structure": "a measured one from the Crystallography Open Database"}, "values": {"has_imaginary_modes": false, "highest_frequency_cm-1": 951, "optical_frequencies_at_gamma_cm-1": [44, 62, 79, 81, 83, 84, 97, 104, 105, 106, 114, 114, 116, 120, 127, 139, 141, 147, 155, 156, 167, 181, 188, 188, 204, 211, 215, 233, 235, 246, 255, 276, 282, 308, 314, 322, 328, 350, 353, 359, 368, 378, 385, 390, 390, 393, 393, 405, 427, 452, 481, 482, 530, 573, 573, 620, 636, 687, 706, 707, 737, 790, 803, 805, 819, 886, 894, 896, 920], "highest_longitudinal_frequency_at_gamma_cm-1": 943, "frequencies_at_zone_boundary_cm-1": {"q = (0, 0, 1/2)": [37, 50, 59, 61, 67, 70, 74, 91, 95, 97, 98, 107, 114, 119, 120, 121, 124, 130, 137, 142, 145, 150, 170, 172, 176, 187, 196, 205, 213, 222, 224, 245, 248, 249, 251, 289, 314, 316, 323, 333, 342, 348, 362, 373, 381, 385, 389, 395, 397, 398, 409, 425, 453, 484, 484, 533, 605, 638, 639, 661, 675, 694, 703, 741, 791, 792, 857, 860, 884, 885, 898, 920], "q = (1/2, 1/2, 0)": [43, 50, 51, 66, 69, 82, 86, 87, 92, 95, 100, 102, 108, 115, 119, 126, 126, 129, 136, 143, 154, 154, 161, 180, 181, 189, 191, 202, 218, 224, 233, 241, 251, 252, 263, 287, 310, 320, 326, 326, 346, 350, 367, 369, 374, 374, 390, 391, 393, 398, 409, 429, 457, 482, 483, 532, 605, 615, 621, 642, 686, 692, 734, 743, 793, 806, 807, 847, 888, 891, 916, 929], "q = (1/2, 1/2, 1/2)": [46, 55, 66, 70, 70, 83, 83, 89, 94, 96, 97, 103, 109, 112, 119, 123, 126, 129, 138, 142, 142, 154, 168, 173, 176, 180, 192, 203, 222, 224, 230, 235, 251, 256, 268, 289, 316, 316, 326, 330, 347, 347, 362, 371, 380, 382, 390, 391, 393, 398, 426, 437, 464, 482, 483, 533, 575, 577, 624, 639, 686, 692, 724, 736, 785, 794, 843, 876, 884, 891, 907, 934], "q = (1, 0, 0) ≡ (0, 1, 0)": [53, 59, 60, 69, 72, 80, 83, 96, 96, 99, 105, 108, 109, 114, 119, 120, 127, 134, 134, 136, 140, 152, 162, 167, 185, 185, 188, 203, 218, 229, 235, 243, 251, 259, 288, 290, 310, 312, 317, 331, 347, 349, 355, 371, 378, 381, 381, 389, 399, 406, 432, 450, 451, 482, 484, 534, 575, 580, 622, 640, 680, 698, 712, 778, 780, 796, 818, 853, 890, 892, 902, 951], "q = (1, 0, 1/2)": [55, 56, 67, 76, 80, 82, 84, 90, 96, 104, 108, 108, 111, 111, 117, 122, 126, 128, 134, 136, 143, 160, 160, 178, 179, 188, 189, 204, 213, 232, 233, 254, 254, 261, 273, 301, 308, 320, 321, 330, 341, 351, 359, 370, 373, 384, 386, 389, 391, 401, 406, 420, 465, 481, 482, 532, 593, 593, 616, 643, 675, 680, 712, 751, 779, 790, 856, 878, 882, 885, 920, 932]}, "dispersion_cm-1": {"(ζ, 0, 0)": {"ζ = 0": [0, 0, 0, 44, 62, 79, 81, 83, 84, 97, 105, 105, 106, 114, 114, 117, 120, 127, 139, 147, 154, 156, 167, 181, 188, 188, 189, 204, 211, 215, 235, 237, 246, 255, 276, 284, 308, 320, 322, 328, 350, 353, 364, 368, 385, 386, 389, 390, 393, 393, 405, 427, 461, 481, 482, 530, 573, 620, 636, 661, 687, 707, 737, 767, 790, 805, 818, 819, 886, 896, 897, 920], "ζ = 1/2*": [39, 46, 55, 67, 75, 81, 82, 86, 87, 98, 100, 101, 112, 114, 115, 117, 126, 133, 142, 145, 146, 160, 164, 180, 184, 187, 191, 204, 216, 226, 234, 245, 248, 255, 262, 290, 309, 317, 324, 329, 347, 347, 366, 368, 374, 380, 384, 386, 397, 400, 402, 430, 460, 481, 484, 532, 599, 617, 628, 642, 685, 696, 730, 771, 783, 801, 819, 837, 888, 893, 897, 935], "ζ = 1": [53, 59, 60, 69, 72, 80, 83, 96, 96, 99, 105, 108, 109, 114, 119, 120, 127, 134, 134, 136, 140, 152, 162, 167, 185, 185, 188, 203, 218, 229, 235, 243, 251, 259, 288, 290, 310, 312, 317, 331, 347, 349, 355, 371, 378, 381, 381, 389, 399, 406, 432, 450, 451, 482, 484, 534, 575, 580, 622, 640, 680, 698, 712, 778, 780, 796, 818, 853, 890, 892, 902, 951]}, "(0, ζ, 0)": {"ζ = 0": [0, 0, 0, 44, 62, 79, 81, 83, 84, 97, 104, 105, 106, 114, 116, 120, 127, 127, 139, 141, 155, 156, 163, 167, 181, 188, 189, 204, 211, 222, 233, 235, 251, 255, 276, 282, 308, 314, 328, 341, 350, 353, 359, 368, 378, 389, 390, 393, 393, 405, 427, 452, 469, 482, 486, 530, 573, 573, 620, 636, 687, 706, 709, 737, 790, 803, 805, 853, 886, 894, 920, 943], "ζ = 1/2*": [28, 38, 56, 67, 68, 77, 81, 90, 92, 94, 97, 101, 108, 114, 119, 123, 125, 131, 132, 143, 148, 156, 166, 166, 182, 188, 188, 203, 216, 231, 231, 237, 252, 254, 279, 286, 304, 317, 329, 333, 349, 353, 353, 370, 377, 381, 391, 393, 394, 407, 426, 451, 463, 482, 484, 533, 574, 576, 620, 638, 681, 703, 709, 758, 785, 799, 811, 855, 888, 894, 911, 949], "ζ = 1": [53, 59, 60, 69, 72, 80, 83, 96, 96, 99, 105, 108, 109, 114, 119, 120, 127, 134, 134, 136, 140, 152, 162, 167, 185, 185, 188, 203, 218, 229, 235, 243, 251, 259, 288, 290, 310, 312, 317, 331, 347, 349, 355, 371, 378, 381, 381, 389, 399, 406, 432, 450, 451, 482, 484, 534, 575, 580, 622, 640, 680, 698, 712, 778, 780, 796, 818, 853, 890, 892, 902, 951]}, "(0, 0, ζ)": {"ζ = 0": [0, 0, 0, 44, 62, 79, 81, 83, 84, 97, 104, 105, 106, 114, 114, 119, 127, 131, 139, 147, 148, 155, 156, 167, 181, 188, 189, 205, 211, 215, 234, 235, 246, 255, 276, 289, 308, 322, 323, 328, 350, 353, 361, 368, 385, 389, 389, 390, 393, 405, 427, 430, 454, 481, 482, 530, 573, 620, 636, 681, 687, 707, 707, 737, 790, 805, 819, 850, 886, 896, 904, 920], "ζ = 1/4*": [24, 31, 57, 61, 63, 71, 79, 84, 87, 95, 98, 104, 108, 112, 113, 119, 127, 133, 141, 145, 148, 153, 168, 169, 179, 183, 197, 204, 211, 219, 228, 239, 246, 253, 266, 289, 311, 319, 323, 330, 346, 348, 366, 368, 383, 386, 390, 395, 397, 397, 419, 427, 453, 480, 486, 532, 587, 627, 639, 669, 693, 693, 705, 739, 790, 797, 839, 855, 887, 892, 899, 922], "ζ = 1/2": [37, 50, 59, 61, 67, 70, 74, 91, 95, 97, 98, 107, 114, 119, 120, 121, 124, 130, 137, 142, 145, 150, 170, 172, 176, 187, 196, 205, 213, 222, 224, 245, 248, 249, 251, 289, 314, 316, 323, 333, 342, 348, 362, 373, 381, 385, 389, 395, 397, 398, 409, 425, 453, 484, 484, 533, 605, 638, 639, 661, 675, 694, 703, 741, 791, 792, 857, 860, 884, 885, 898, 920]}}, "density_of_states": {"bin_width_cm-1": 50, "percent_of_modes": [2, 13, 15, 9, 8, 5, 8, 11, 4, 4, 1, 2, 4, 3, 3, 3, 2, 4, 3, 0]}, "mean_frequency_cm-1": 352, "mean_frequency_by_element_cm-1": {"Rb": 98, "La": 126, "W": 195, "O": 451}, "debye_temperature_of_the_mean_frequency_K": 675, "widest_gap_cm-1": 44, "branch_groups": [{"branches": 53, "range_cm-1": [0, 469], "kinetic_energy_percent": {"O": 57, "W": 21, "La": 11, "Rb": 11}}, {"branches": 2, "range_cm-1": [479, 486], "kinetic_energy_percent": {"O": 99}}, {"branches": 1, "range_cm-1": [530, 534], "kinetic_energy_percent": {"O": 100}}, {"branches": 16, "range_cm-1": [572, 951], "kinetic_energy_percent": {"O": 94}}], "zero_point_energy_meV_per_atom": 65.5, "vibrational_free_energy_meV_per_atom": {"50 K": 65, "100 K": 63, "200 K": 51, "298 K": 31, "600 K": -65, "1000 K": -248}, "vibrational_entropy_J_per_K_mol_atoms": {"50 K": 2.3, "100 K": 7.0, "200 K": 15.8, "298 K": 22.7, "600 K": 37.6, "1000 K": 49.7}, "isochoric_heat_capacity_J_per_K_mol_atoms": {"50 K": 4.5, "100 K": 9.5, "200 K": 15.7, "298 K": 19.1, "600 K": 23.0, "1000 K": 24.2}, "isochoric_specific_heat_at_298_K_J_per_g_K": 0.318, "mean_on_site_force_constant_N_per_m": {"Rb": 54, "La": 159, "W": 795, "O": 246}, "rms_displacement_along_one_axis_at_298_K_Å": {"Rb": 0.113, "La": 0.078, "W": 0.07, "O": 0.096}, "rms_displacement_along_one_axis_at_0_K_Å": {"Rb": 0.048, "La": 0.034, "W": 0.029, "O": 0.058}, "rms_displacement_by_axis_at_298_K_Å": {"Rb": {"a": 0.102, "b": 0.136, "c": 0.102}, "La": {"a": 0.079, "b": 0.073, "c": 0.081}, "W": {"a": 0.073, "b": 0.07, "c": 0.071}, "O": {"a": 0.1, "b": 0.097, "c": 0.096}}}, "ground_state": {"method": "r²SCAN", "program": "dft", "energy_above_hull_meV_per_atom": 0, "magnetic_order": "none"}, "notes_on_the_results": {"notes": ["The zone's boundary is listed only where a wave doubles the cell. The softest mode there has 37% of its kinetic energy on W, 36% on Rb, 15% on La and 12% on O, and moves the atoms mostly along b. Rb moves furthest."]}, "run_times": {"this_property": ["r²SCAN single point (24 atoms, 4×4×4 k-mesh): 25 s on 4 vCPUs (AMD EPYC).", "r²SCAN single point, 176 runs: from 9 s (24 atoms, 4×4×4 k-mesh) to 47 s (48 atoms, 32 k-points) on 16 vCPUs, summing to 79 min.", "r²SCAN DFPT permittivity and Born charges with their ground state (24 atoms, 3×3×3 k-mesh, further k-points of its own for the field's response): 16 s on 16 vCPUs (AMD EPYC).", "phonopy, phonon spectrum and thermal properties from given force constants (24 atoms): 9 s on 4 vCPUs (Intel Xeon).", "phonopy, phonon density of states from given force constants (24 atoms): 4 s on 4 vCPUs (Intel Xeon).", "phonopy, phonon dispersion from given force constants (24 atoms): 1 s on 4 vCPUs (Intel Xeon).", "Together these used 21 vCPU-hours."]}}